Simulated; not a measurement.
{"formula": "Ag6TeS2", "space_group": "C2/c", "property": "refractive index and optical absorption", "method": {"name": "r²SCAN by independent particles, moved to HSE06's gap, without excitons, local fields, phonons or spin–orbit coupling", "program": "dft", "known_error": "In our tests on 54 crystals with direct gaps over 1.2 eV, it missed the refractive index measured below the gap by 3% on average, while Abbe numbers were about a quarter too high, and absorption near the edge was often only half the measured."}, "notes": ["If p, d or f levels of Te form a band edge, spin–orbit coupling mixes them, which can shrink the spread between polarisations.", "The onsets share the error of HSE06's gap. In our tests on 80 compounds of Cu or Ag, HSE06 missed the measured gap by 0.35 eV on average, and was usually too narrow.", "The remaining notes are on the crystal's structure and ground state.", "r²SCAN puts Cu's and Ag's filled d levels too high, so such a compound's gap is typically 0.6 to 1.1 eV too narrow, and can close."], "caution": "Some of these results are doubtful; see the notes after them.", "structure": {"cell": {"a": 14.929, "b": 7.002, "c": 9.158, "beta": 124.72}, "sites": [["Ag", "8f", 0.0924, 0.233, 0.1995], ["Ag", "8f", 0.1076, 0.461, 0.928], ["Ag", "8f", 0.1347, 0.1323, 0.5743], ["Te", "4e", 0, 0.929, 0.25], ["S", "8f", 0.1808, 0.4579, 0.7389]], "relaxed_in": "r²SCAN", "starting_structure": "a calculated one from the Alexandria database"}, "values": {"refractive_index_at_long_wavelengths": 3.18, "electronic_permittivity": 10.1, "refractive_index_at_589_nm": 3.99, "refractive_index_at_589_nm_by_polarisation": {"nearly perpendicular to the bc plane": 3.8, "at 5° from c": 4.01, "along b": 4.2}, "birefringence_at_long_wavelengths": 0.234, "birefringence_at_589_nm": 0.403, "abbe_number": null, "onset_of_direct_absorption_at_1_per_μm_eV": 1.15, "onset_above_band_gap_eV": 0.24, "onset_of_direct_absorption_at_10_per_μm_eV": 2.0, "direct_absorption_at_589_nm_per_μm": 17, "efficiency_of_an_ideal_solar_cell_0.5_μm_thick_by_direct_absorption_percent": 23.9}, "ground_state": {"method": "r²SCAN", "program": "dft", "energy_above_hull_meV_per_atom": 29, "magnetic_order": "none"}, "notes_on_the_results": {"notes": ["Every transition is moved up by 0.39 eV, which makes the least direct gap 1.06 eV, as in HSE06. The band gap in HSE06 is 0.91 eV, and without phonons nothing is absorbed between the two.", "The transition across r²SCAN's least direct gap, at Γ, is allowed: its Kane energy 2|p|²/m is 1.43 eV, as a mean over polarisations.", "Some polarisation reaches 1 per μm at 1.08 eV, and at 1.67 eV all of them do, a spread of 0.59 eV. The first polarisation lies at 8° from c and the last along b, 90° apart.", "Up to 8 eV, the mean ε₂, smoothed by 0.1 eV, has a peak of 12 at 2.9 eV.", "Light of 589 nm lies above the direct gap, so the index there is the real part of a complex one, which we haven't tested and which can change fast with the wavelength. The mean index rises by 0.0826 from 656 to 486 nm, for an Abbe number of 36.1, which doesn't count, since the crystal absorbs at or near those wavelengths.", "Sunlight (AM1.5G) offers 52.1 mA/cm² above the band gap of 0.91 eV, of which a film 500 nm thick on a mirror, with no reflection at its front, absorbs 41.9 by direct transitions. With only the radiative loss of a perfect absorber with that gap, a film's efficiency would be 23.9%.", "Spin–orbit coupling, which is left out, narrows the least direct gap by 0.05 eV, and may move the onsets by as much."]}, "run_times": {"this_property": ["HSE06 single point with band energies (18 atoms, 45 k-points, bands at 4 k-points): 3.6 min on 16 vCPUs (Intel Xeon).", "HSE06 single point (18 atoms, 45 k-points): 5.0 min on 16 vCPUs (Intel Xeon).", "r²SCAN single point with independent-particle optics (18 atoms, 96 k-points, 48-point k-mesh for the optics, 216 bands, k·p interpolation between the k-points): 49 s on 16 vCPUs (AMD EPYC).", "r²SCAN single point with independent-particle optics (18 atoms, 96 k-points, 1 k-point for the optics, 26 empty bands): 24 s on 16 vCPUs (AMD EPYC).", "Together these used 2.6 vCPU-hours."]}}